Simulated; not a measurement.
{"formula": "Y3Co2Ge4", "space_group": "C2/m", "property": "shifts of the vibrations at Γ with pressure", "method": {"name": "harmonic modes at Γ, from force constants by displacements in r²SCAN, in cells with 2% less and more volume, with the shape and atoms relaxed, in the same magnetic order", "program": "The DFT code, with our own scripts for the modes and their slopes", "known_error": "In our only test on a metal, Sb, the slope was nearly twice the measured one, while in 14 insulators without moments, half of 62 measured slopes, all under 10 cm⁻¹ per GPa, were met within 0.4."}, "notes": ["A Grüneisen parameter is −d ln ν/d ln V, and a slope is that times the frequency over the bulk modulus, both at zero pressure and 0 K.", "In our tests, two codes' Grüneisen parameters differed by up to 0.15 for lines above 170 cm⁻¹, and mostly by up to 0.4 for those from 90 to 150, and none under 90 was compared. For a line near 90 cm⁻¹ that pressure softens fast, they were −5.9 and −4.4.", "In our tests on 20 non-magnetic metals in r²SCAN, 1.5 times the k-points along each axis changed the highest line's Grüneisen parameter by 3% or less in 18, and by 10 and 14% in the other two.", "The magnetic order lowers the symmetry, and so splits some lines. Their means are given.", "The cell's angles change too, so the axes' changes needn't add up to the volume's.", "The k-points can move a metal's low modes far: in our tests a denser mesh raised one by half in one metal, and made a large imaginary one real in another.", "The remaining notes are on the crystal's structure and ground state.", "r²SCAN puts the magnetic metals Cr, Fe and Co too low in energy beside many of their compounds, so one that has been made can seem unstable, most of all where that element is among its competing phases.", "r²SCAN can give a metal moments that are too large, or that the real one lacks, and can choose the wrong order."], "caution": "Some of these results are doubtful; see the notes after them.", "values": {"highest_mode_slope_cm-1_per_GPa": 4.5, "highest_mode_gruneisen_parameter": 1.56, "least_gruneisen_parameter_of_modes_from_50_cm-1": 0.9, "modes": [{"frequency_cm-1": 90, "symmetry": "Bu", "allowed_in": "infrared", "gruneisen_parameter": 0.9, "slope_cm-1_per_GPa": 0.9, "kinetic_energy_and_motion": "Ge 55%, Y 32%"}, {"frequency_cm-1": 98, "symmetry": "Au", "allowed_in": "infrared", "gruneisen_parameter": 1.4, "slope_cm-1_per_GPa": 1.4, "kinetic_energy_and_motion": "Ge 41%, Y 37%, Co 22%"}, {"frequency_cm-1": 108, "symmetry": "Ag", "allowed_in": "Raman", "gruneisen_parameter": 1.2, "slope_cm-1_per_GPa": 1.3, "kinetic_energy_and_motion": "Y 52%, Ge 45%"}, {"frequency_cm-1": 116, "symmetry": "Bg", "allowed_in": "Raman", "gruneisen_parameter": 1.8, "slope_cm-1_per_GPa": 2.1, "kinetic_energy_and_motion": "Ge 41%, Y 35%, Co 24%"}, {"frequency_cm-1": 119, "symmetry": "Ag", "allowed_in": "Raman", "gruneisen_parameter": 1.6, "slope_cm-1_per_GPa": 2.0, "kinetic_energy_and_motion": "Ge 48%, Y 37%, Co 15%"}, {"frequency_cm-1": 128, "symmetry": "Bu", "allowed_in": "infrared", "gruneisen_parameter": 1.3, "slope_cm-1_per_GPa": 1.8, "kinetic_energy_and_motion": "Y 56%, Ge 32%"}, {"frequency_cm-1": 131, "symmetry": "Ag", "allowed_in": "Raman", "gruneisen_parameter": 1.1, "slope_cm-1_per_GPa": 1.5, "kinetic_energy_and_motion": "Ge 57%, Co 41%"}, {"frequency_cm-1": 137, "symmetry": "Bg", "allowed_in": "Raman", "gruneisen_parameter": 1.7, "slope_cm-1_per_GPa": 2.4, "kinetic_energy_and_motion": "Ge 44%, Y 29%, Co 27%"}, {"frequency_cm-1": 146, "symmetry": "Bu", "allowed_in": "infrared", "gruneisen_parameter": 2.0, "slope_cm-1_per_GPa": 3.1, "kinetic_energy_and_motion": "Y 52%, Ge 42%"}, {"frequency_cm-1": 155, "symmetry": "Ag", "allowed_in": "Raman", "gruneisen_parameter": 1.2, "slope_cm-1_per_GPa": 1.9, "kinetic_energy_and_motion": "Ge 72%, Co 26%"}, {"frequency_cm-1": 157, "symmetry": "Bu", "allowed_in": "infrared", "gruneisen_parameter": 1.8, "slope_cm-1_per_GPa": 2.9, "kinetic_energy_and_motion": "Y 47%, Ge 45%"}, {"frequency_cm-1": 157, "symmetry": "Au", "allowed_in": "infrared", "gruneisen_parameter": 1.8, "slope_cm-1_per_GPa": 3.0, "kinetic_energy_and_motion": "Y 74%, Ge 16%"}, {"frequency_cm-1": 168, "symmetry": "Bu", "allowed_in": "infrared", "gruneisen_parameter": 1.8, "slope_cm-1_per_GPa": 3.2, "kinetic_energy_and_motion": "Y 71%, Ge 24%"}, {"frequency_cm-1": 180, "symmetry": "Ag", "allowed_in": "Raman", "gruneisen_parameter": 1.68, "slope_cm-1_per_GPa": 3.1, "kinetic_energy_and_motion": "Co 59%, Ge 40%; stretches Co–Ge"}, {"frequency_cm-1": 182, "symmetry": "Au", "allowed_in": "infrared", "gruneisen_parameter": 1.77, "slope_cm-1_per_GPa": 3.3, "kinetic_energy_and_motion": "Y 49%, Ge 47%"}, {"frequency_cm-1": 186, "symmetry": "Bg", "allowed_in": "Raman", "gruneisen_parameter": 2.02, "slope_cm-1_per_GPa": 3.9, "kinetic_energy_and_motion": "Ge 64%, Y 36%"}, {"frequency_cm-1": 194, "symmetry": "Bu", "allowed_in": "infrared", "gruneisen_parameter": 1.77, "slope_cm-1_per_GPa": 3.5, "kinetic_energy_and_motion": "Y 51%, Co 30%, Ge 19%"}, {"frequency_cm-1": 197, "symmetry": "Ag", "allowed_in": "Raman", "gruneisen_parameter": 1.9, "slope_cm-1_per_GPa": 3.9, "kinetic_energy_and_motion": "Ge 62%, Y 29%"}, {"frequency_cm-1": 206, "symmetry": "Ag", "allowed_in": "Raman", "gruneisen_parameter": 1.69, "slope_cm-1_per_GPa": 3.6, "kinetic_energy_and_motion": "Y 74%, Ge 24%"}, {"frequency_cm-1": 209, "symmetry": "Bu", "allowed_in": "infrared", "gruneisen_parameter": 1.49, "slope_cm-1_per_GPa": 3.2, "kinetic_energy_and_motion": "Ge 50%, Co 47%; stretches Co–Ge"}, {"frequency_cm-1": 234, "symmetry": "Bu", "allowed_in": "infrared", "gruneisen_parameter": 1.7, "slope_cm-1_per_GPa": 4.1, "kinetic_energy_and_motion": "Ge 48%, Co 44%; stretches Co–Ge"}, {"frequency_cm-1": 239, "symmetry": "Ag", "allowed_in": "Raman", "gruneisen_parameter": 1.73, "slope_cm-1_per_GPa": 4.3, "kinetic_energy_and_motion": "Ge 52%, Co 45%; stretches Co–Ge"}, {"frequency_cm-1": 278, "symmetry": "Au", "allowed_in": "infrared", "gruneisen_parameter": 1.56, "slope_cm-1_per_GPa": 4.5, "kinetic_energy_and_motion": "Ge 53%, Co 46%; stretches Co–Ge"}, {"frequency_cm-1": 279, "symmetry": "Bg", "allowed_in": "Raman", "gruneisen_parameter": 1.56, "slope_cm-1_per_GPa": 4.5, "kinetic_energy_and_motion": "Ge 51%, Co 49%; stretches Co–Ge"}], "bulk_modulus_GPa": 97, "percent_change_of_axes_for_1_percent_of_volume": {"a": 0.4, "b": 0.26, "c": 0.35}}, "structure": {"cell": {"a": 10.63, "b": 4.159, "c": 8.05, "beta": 107.89}, "sites": [["Y", "2a", 0, 0, 0], ["Y", "4i", 0.3753, 0, 0.3081], ["Co", "4i", 0.3111, 0, 0.6339], ["Ge", "4i", 0.098, 0, 0.4007], ["Ge", "4i", 0.29, 0, 0.9206]], "relaxed_in": "r²SCAN", "starting_structure": "a calculated one from the Materials Project"}, "ground_state": {"method": "r²SCAN", "program": "dft", "energy_above_hull_meV_per_atom": 19, "magnetic_order": "antiferromagnetic"}, "notes_on_the_results": {"notes": ["If it's really a metal, free electrons largely hide the infrared lines.", "A separate calculation of its harmonic spectrum, by frozen waves, found no imaginary mode at its own wavevectors."]}, "run_times": {"this_property": ["r²SCAN relaxation in a fixed cell, 9 runs (18 atoms, 270 k-points, spin-polarised): from 78 s (2 steps) to 2.2 min (3 steps) on 16 vCPUs, summing to 16 min.", "r²SCAN finite-difference Γ-point phonons with their ground state, 3 runs (18 atoms, 270 k-points, spin-polarised): 3.4 to 5.4 h each on 16 vCPUs (Intel Xeon), summing to 14 h.", "Together these used 220 vCPU-hours."]}}